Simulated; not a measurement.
{"formula": "CuC6O4N8H4", "space_group": "P-1", "property": "effective masses", "method": {"name": "r²SCAN+rVV10 without spin–orbit coupling or phonons, as the bare bands' conductivity masses, averaged over each edge's carriers at 300 K", "program": "The DFT code and BoltzTraP2 26.3.1", "known_error": "We have no test on magnets or on bands as narrow as its electrons' and holes', whose masses depend strongly on the functional, and whose real carriers often hop as small polarons."}, "notes": ["A carrier's mass is the harmonic mean over directions.", "The distance to the next band is the least at one k-point, among the states within 0.1 eV of the edge.", "The moments are held in their order, which a real crystal may have lost at 300 K. Another order, even of nearly the same energy, can halve or double a heavy mass.", "Values are capped at 50 mₑ. A heavier mass is only rough, and the interpolation's noise can make it far too light.", "The remaining notes are on the crystal's structure and ground state.", "Without a U, the gap in r²SCAN+rVV10 of a compound with moments on an open d shell can be several times too narrow.", "r²SCAN+rVV10 can choose the wrong magnetic order, or give one to a crystal that really has none."], "caution": "Some of these results are doubtful; see the notes after them.", "structure": {"cell": {"a": 6.283, "b": 6.791, "c": 6.766, "alpha": 111.32, "beta": 102.53, "gamma": 104.42}, "sites": [["Cu", "1a", 0, 0, 0], ["C", "2i", 0.1714, 0.4228, 0.9679], ["C", "2i", 0.1738, 0.6256, 0.9633], ["C", "2i", 0.2136, 0.867, 0.6295], ["O", "2i", 0.3999, 0.3163, 0.5746], ["O", "2i", 0.4053, 0.169, 0.2316], ["N", "2i", 0.0018, 0.7012, 0.995], ["N", "2i", 0.1218, 0.9454, 0.7534], ["N", "2i", 0.2982, 0.7786, 0.4745], ["N", "2i", 0.4926, 0.236, 0.44], ["H", "2i", 0.3082, 0.3584, 0.939], ["H", "2i", 0.316, 0.7276, 0.9355]], "relaxed_in": "r²SCAN+rVV10", "starting_structure": "a measured one from the Crystallography Open Database"}, "values": {"electron_mass_mₑ": "over 50", "electron_masses_by_direction_mₑ": {"at 7° from [10−1]": "over 50", "at 5° from [101]": "over 50", "at 4° from the normal to the ac plane": "over 50"}, "electron_mass_within_layers_mₑ": "over 50", "electron_density_of_states_mass_mₑ": 24, "effective_density_of_conduction_states_at_300_K_per_cm3": 2.9e+21, "distance_to_the_next_conduction_band_of_its_spin_eV": 0.96, "hole_mass_mₑ": 7.9, "hole_masses_by_direction_mₑ": {"at 2° from a": 4.7, "at 17° from b": 7.4, "at 7° from the normal to the ab plane": 32}, "hole_mass_within_layers_mₑ": 5.7, "hole_density_of_states_mass_mₑ": 6.2, "effective_density_of_valence_states_at_300_K_per_cm3": 3.9e+20, "distance_to_the_next_valence_band_of_its_spin_eV": 0.06}, "ground_state": {"method": "r²SCAN+rVV10", "program": "dft", "energy_above_hull_meV_per_atom": 574, "magnetic_order": "antiferromagnetic"}, "notes_on_the_results": {"notes": ["Electrons: 81 mₑ at 7° from [10−1], 620 at 5° from [101] and 4000 at 4° from the normal to the ac plane, with a harmonic mean of 210. Within the layers the mass runs from 100 mₑ at 14° from a to 1500 along b, with a harmonic mean of 190. Their density-of-states mass, with all bands and valleys, is 23.9 mₑ. At the edge's own wavevector, the next band of its spin lies 0.99 eV higher. Among the states within 0.1 eV of the edge, that vertical distance falls to about 0.96 eV.", "The gap of these bands, 1.74 eV, is well under HSE06's, 3.93, but HSE06 can overstate the gaps of such compounds, so either may be the nearer.", "The magnetic cell is twice as large as the crystal's primitive cell. That folds the bands, so the next band can be the same one, brought from another wavevector."]}, "run_times": {"this_property": ["r²SCAN+rVV10 single point with band energies, 5 runs (46 atoms, 105 k-points, spin-polarised): from 35 s (bands at 1 k-point) to 2.5 min (bands at 320 k-points) on 16 vCPUs (AMD EPYC), summing to 8.2 min.", "BoltzTraP2, band interpolation and Boltzmann transport (46 atoms, 8 bands, 330 irreducible k-points): 3 s on 4 vCPUs (AMD EPYC).", "Together these used 2.2 vCPU-hours."]}}